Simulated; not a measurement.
{"formula": "Mn3(PO4)2", "space_group": "P-1", "property": "Bader charges", "method": {"name": "r²SCAN+U (U = 1.7 eV on Mn), with Bader's analysis of the density", "program": "our DFT code", "known_error": "In our tests on over 100 crystals, our DFT code's and VASP's mean charges of an element differed by 0.01 e in the median, and by about 0.3 e at most, in perchlorates, where our DFT code's match a calculation with all the electrons."}, "notes": ["A Bader charge is not an oxidation state: in a salt it's usually smaller, and in an alloy it also counts how the atoms share the space.", "Our own script averages the atoms' charges, and gives any maximum of the density on a bond between two like atoms of a non-metal or metalloid to those atoms.", "The remaining notes are on the crystal's structure and ground state.", "In our tests on oxides of divalent Mn or Ni, the gap in r²SCAN with a U was mostly too narrow, by up to 1.8 eV.", "r²SCAN+U can choose the wrong magnetic order, or give one to a crystal that really has none."], "caution": "The crystal's structure or ground state is in some doubt; see the notes after the results.", "values": {"mean_charges_e": {"Mn": 1.59, "P": 3.87, "O": -1.56}, "mean_basin_volumes_Å3": {"Mn": 11.4, "P": 2.7, "O": 14.7}}, "structure": {"cell": {"a": 5.089, "b": 5.285, "c": 6.606, "alpha": 74.77, "beta": 86.2, "gamma": 66.81}, "sites": [["Mn", "1a", 0, 0, 0], ["Mn", "2i", 0.2877, 0.248, 0.3094], ["P", "2i", 0.3573, 0.3681, 0.7809], ["O", "2i", 0.1517, 0.6767, 0.6917], ["O", "2i", 0.2477, 0.2356, 0.9889], ["O", "2i", 0.3416, 0.6393, 0.1813], ["O", "2i", 0.3821, 0.179, 0.6312]], "relaxed_in": "r²SCAN+U (U = 1.7 eV on Mn)", "starting_structure": "a calculated one from the Open Quantum Materials Database"}, "ground_state": {"method": "r²SCAN+U", "program": "our DFT code", "energy_above_hull_meV_per_atom": 17, "magnetic_order": "antiferromagnetic", "kind_of_order_is_decided_in_this_method": false}, "notes_on_the_results": {"notes": ["The remaining notes are on the crystal's structure and ground state.", "The crystal lies 17 meV per atom above another structure of this formula, a measured one (COD 1535059) in space group P2_1/c.", "The magnetic order is undecided, since the lowest states are too close to rank with confidence.", "The gap depends on the order: in r²SCAN+U and on the same k-points, another state, with a net moment of 5.0 μB per formula unit, has a gap that is 0.44 eV narrower."]}, "run_times": {"this_property": ["Our DFT code, r²SCAN+U single point with Bader charges (26 atoms, 160 k-points, spin-polarised): 79 s on 16 vCPUs (Intel Xeon)."]}}